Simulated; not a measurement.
{"formula": "Sc2Pt3Cu4", "space_group": "C2/m", "property": "plasma frequency and Fermi velocity", "method": {"name": "r²SCAN", "program": "The DFT code and BoltzTraP2 26.3.1", "known_error": "In our tests on 28 metals, its plasma frequencies missed the measured ones by 13% in the median and were mostly too high, most of all in the magnets Fe and FeSn, at 1.7 and 2.6 times the measured."}, "notes": ["BoltzTraP2 interpolated the bands from 1214 irreducible k-points. The sums over the Fermi surface are at 300 K, without spin–orbit coupling. The plasma frequency is Drude's, unscreened. All electrons are taken to have one mean free path λ, which isn't calculated. Correlations that make electrons heavier are left out."], "values": {"plasma_frequency_eV": 3.93, "rms_fermi_velocity_1e5_m_per_s": 4.45, "resistivity_times_mean_free_path_1e-16_ohm_m2": 15.4, "lowest_plasma_frequency_eV": 3.27, "highest_plasma_frequency_eV": 4.24, "resistivity_times_mean_free_path_along_best_axis_1e-16_ohm_m2": 13.5, "resistivity_times_mean_free_path_along_worst_axis_1e-16_ohm_m2": 20.2}, "structure": {"cell": {"a": 8.798, "b": 3.855, "c": 8.215, "beta": 109.85}, "sites": [["Sc", "4i", 0.3329, 0, 0.7741], ["Pt", "2a", 0, 0, 0], ["Pt", "4i", 0.3372, 0, 0.4358], ["Cu", "4i", 0.0025, 0, 0.6655], ["Cu", "4i", 0.3322, 0, 0.1051]], "relaxed_in": "r²SCAN", "starting_structure": "a calculated one from the Alexandria database"}, "ground_state": {"method": "r²SCAN", "program": "dft", "energy_above_hull_meV_per_atom": 95, "magnetic_order": "none"}, "notes_on_the_results": {"notes": ["The plasma frequency is 4.24 eV along b, 4.20 along a and 3.27 normal to the ab plane, with a root mean square of 3.93. On their own k-mesh, these sums have 0.43 states per eV and atom at the Fermi level.", "The resistivity times λ is 13.5 × 10⁻¹⁶ Ω m² along b, 14.1 at 4° from a and 20.2 at 4° from the normal to the ab plane, with a harmonic mean of 15.4."]}, "run_times": {"this_property": ["r²SCAN single point with band energies, 6 runs (9 atoms, 320 k-points): from 7 s (bands at 164 k-points) to 31 s (bands at 448 k-points) on 16 vCPUs, summing to 1.9 min.", "BoltzTraP2, band interpolation and Boltzmann transport, 3 runs (9 atoms, 4 bands): from 7 s (448 irreducible k-points) to 9 s (1,214 irreducible k-points) on 4 vCPUs (Intel Xeon), summing to 24 s.", "Together these used 32 vCPU-minutes."]}}